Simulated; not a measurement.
{"what": "Modifying a surface, as before an etch: added Cl, on bare Pt(111)", "coverage": "6 Cl atoms in the cell, which is 7.5 per nm², or 1/2 for each (1×1) cell of the unreconstructed face", "series": "The coverage changes, through 1, 3, 4, 6, 9 and 12 in the cell.", "method": "Plane-wave PAW DFT in our DFT code, with a smooth cutoff centred on 570 eV, a shifted 4×4 mesh, a dipole correction, and Gaussian smearing of 0.2 eV, extrapolated to zero. Slabs and gases were relaxed in r²SCAN+rVV10. RPBE and rev-vdW-DF2 are single points on the r²SCAN+rVV10 structures and lattice, and of those only rev-vdW-DF2 has dispersion. The cell keeps the untreated lattice, so a modified layer can be strained. Energies have no zero-point, thermal or spin–orbit terms, and none is a barrier. Each slab's energy had a search for lower electronic states, spin-polarised ones included. Each gas is the lowest of a few shapes, in each functional's own lowest spin, which needn't be the measured ground state.", "starting_surface": "Pt₆₀, over 80.1 Å². The slab was cut from the bulk crystal, with 5 atomic layers. The lowest 2 are held at the bulk's places.", "search": "Basin hopping with short anneals, on the learned potentials PET-MAD-XS and PET-MAD-S (1.6), which have no spin, tried 10,965 structures, with the added atoms on the surface, in its bonds and beneath it. The lowest structures at a lower coverage (repeated at other sites) and with other added elements were also tried here, first on a learned potential. The surface's own atoms could move, but none was added or lost. A structure didn't count if a molecule had come off, if two like added atoms had bonded, if one lay among the held atoms, or if it stood over 6 Å above the starting top. DFT calculated 16 of them and relaxed 15, with PET-MAD-S choosing the optimiser's steps. The lowest in this cell needn't be the real surface's form, nor one that it can reach.", "known_errors": "This kind's check against measurements passed for structures, and missed for energies and levels. In r²SCAN+rVV10, 25 bond lengths of adatoms on metals, Si and Ge were off by a mean 1.3% (0.03 Å), and the commonest site was right in all 30 layers, though for I on Ni(100) the lowest structure was a rebuilt one, and not the measured overlayer. It overbound H, O, Cl and I on metals by a mean 12% of the bond to the free atom (0.41 eV in 14 cases, against a mark of 8%), and by 28% in the four with a halogen. On those 14, rev-vdW-DF2 erred by 12% and RPBE by 5%. They take the lowest calculated coverage, which can be below the measured one. In r²SCAN+rVV10, eight changes of a work function, ionisation energy or electron affinity were off by a mean 38% (0.51 eV, against a mark of 25%), and 11 of 12 measured signs were right. The largest error was 87% (2.6 eV), for O on diamond, where the search found a rebuilt layer that the real surface needn't have. Against nine measured enthalpies of reactions among main-group gases, the bare electronic energies were off by a mean 2% (0.16 eV) in r²SCAN+rVV10, 8% in RPBE, 5% in rev-vdW-DF2 and 2% in HSE06. Against four of tungsten's fluorides, which also lack spin–orbit coupling, r²SCAN+rVV10 overbound by a mean 7% (0.9 eV). Removal energies haven't been checked against measurements, and aren't etch rates. They can jump by several eV between coverages, with how well the hole heals. Of about 1,600 whose remaining atoms another calculation also reached, a fifth were over 10% lower with the rest in its lowest known form. RPBE's removal energies can be far below the others'. In one test each on Si, TiN and HfO₂, relaxing the slabs in RPBE at its own volume raised them by 1, 5 and 19% (up to 0.65 eV), which closed under a fifth of that difference. A second search, twice as hard and from another seed, ended over 0.05 eV a cell above or below the first in 3 of 78 plain overlayers, and in 33 of 76 rebuilt layers. Those 33 differed by a median 3% of the mean reaction energy (0.04 eV), and four by over 10%. On the same structures and one k-point, VASP differed from our DFT code by a mean 0.7% in both 173 reaction energies (0.01 eV) and 100 removal energies (0.03 eV).", "doubts": ["Some of these results are doubtful; see the notes after them."], "lowest_structure_in_r²SCAN+rVV10": "The added atoms lie on the surface, and break none of its back bonds.", "reaction_energies_eV (negative is downhill)": [{"reaction": "1/2 Cl₂(g) → Cl(surface)", "mean_from_the_starting_surface": {"r²SCAN+rVV10": -1.5, "RPBE": -0.74, "rev-vdW-DF2": -1.29}, "methods_on_its_sign": "they agree", "mean_from_4_to_6_in_the_cell": {"r²SCAN+rVV10": -1.33, "RPBE": -0.51, "rev-vdW-DF2": -1.12}}, {"reaction": "Cl(g) → Cl(surface)", "mean_from_the_starting_surface": {"r²SCAN+rVV10": -2.81, "RPBE": -2.03, "rev-vdW-DF2": -2.7}, "methods_on_its_sign": "they agree"}, {"reaction": "HCl(g) → Cl(surface) + 1/2 H₂(g)", "mean_from_the_starting_surface": {"r²SCAN+rVV10": -0.54, "RPBE": 0.17, "rev-vdW-DF2": -0.42}, "methods_on_its_sign": "they disagree, though the two with dispersion agree"}], "taking_off_an_atom": {"about": "The energy to take one atom of the surface into the gas, alone or with ligands from within 5 Å. PET-MAD-S ranked up to 12 unlike atoms that have enough within that reach, mostly with only their own and the nearest others, and DFT relaxed what the easiest of those left behind. That had no further search, so each value is an upper bound on its reaction's energy in this cell. A lone atom was taken from a modified site. Bonds and moves are net changes, since a like atom can drop into the hole. Only these products were tried.", "from_this_surface": [{"leaves_as": "PtCl(g)", "its_unpaired_electrons_in_r²SCAN+rVV10": 1, "energy_eV": {"r²SCAN+rVV10": 5.12, "RPBE": 3.02, "rev-vdW-DF2": 4.75}, "methods_on_the_sign": "they agree", "bonds_cut": {"Pt–Pt": 9, "Pt–Cl": 2}, "its_ligands": "It had none of its 1 ligand, and took 1 from other atoms.", "atoms_tried": 7, "largest_move_of_the_rest_Å": 1.55, "with_the_rest_in_its_lowest_known_form": {"about": "Another calculation reached a lower structure of the remaining atoms, by taking PtCl₄ off the surface with added Cl (9 in the cell). Getting there from this one may take several hops, which weren't calculated.", "energy_eV": {"r²SCAN+rVV10": 4.8, "RPBE": 2.8, "rev-vdW-DF2": 4.47}}}, {"leaves_as": "PtCl₂(g)", "its_unpaired_electrons_in_r²SCAN+rVV10": 2, "energy_eV": {"r²SCAN+rVV10": 4.04, "RPBE": 1.58, "rev-vdW-DF2": 3.68}, "methods_on_the_sign": "they agree", "bonds_cut": {"Pt–Pt": 9, "Pt–Cl": 2}, "net_bonds_gained_by_the_rest": {"Pt–Cl": 1}, "its_ligands": "It had 1 of its 2 ligands, and took 1 from other atoms.", "atoms_tried": 7, "largest_move_of_the_rest_Å": 0.93, "with_the_rest_in_its_lowest_known_form": {"about": "Another calculation reached a lower structure of the remaining atoms, by taking Pt off the surface with added Cl (4 in the cell). Getting there from this one may take several hops, which weren't calculated.", "energy_eV": {"r²SCAN+rVV10": 3.77, "RPBE": 1.38, "rev-vdW-DF2": 3.43}}}, {"leaves_as": "PtCl₄(g)", "its_unpaired_electrons_in_r²SCAN+rVV10": 2, "energy_eV": {"r²SCAN+rVV10": 5.87, "RPBE": 2.52, "rev-vdW-DF2": 5.12}, "methods_on_the_sign": "they agree", "bonds_cut": {"Pt–Pt": 9, "Pt–Cl": 6}, "net_bonds_gained_by_the_rest": {"Pt–Cl": 2}, "its_ligands": "It had 1 of its 4 ligands, and took 3 from other atoms.", "atoms_tried": 6, "largest_move_of_the_rest_Å": 1.03, "with_the_rest_in_its_lowest_known_form": {"about": "Another calculation reached a lower structure of the remaining atoms, by taking PtCl₂ off the surface with added Cl (4 in the cell). Getting there from this one may take several hops, which weren't calculated.", "energy_eV": {"r²SCAN+rVV10": 5.51, "RPBE": 1.93, "rev-vdW-DF2": 4.7}}}], "from_the_starting_surface": [{"leaves_as": "Pt(g)", "its_unpaired_electrons_in_r²SCAN+rVV10": 2, "energy_eV": {"r²SCAN+rVV10": 7.4, "RPBE": 5.82, "rev-vdW-DF2": 7.03}, "methods_on_the_sign": "they agree", "bonds_cut": {"Pt–Pt": 9}, "atoms_tried": 1, "largest_move_of_the_rest_Å": 0.11, "doubts": ["Some of these results are doubtful; see the notes after them."], "notes_on_the_results": {"doubts": ["It's magnetic in r²SCAN+rVV10 (11.0 μB over all atoms) but hardly or not at all in RPBE, so that may be r²SCAN's known excess of magnetism."]}}]}, "the_modified_layer": {"about": "All in r²SCAN+rVV10, as means over each group. For the surface's own atoms, two numbers are the values before and after the modification. Bonds are judged by distance. A back bond joins two of the starting surface's atoms, other than H and terminal groups, and counts as broken once it's 25% longer or another atom has gone into it. ICOHP (more negative for a stronger covalent bond, and not a bond energy) and the bond order ICOBI come from our DFT code's own, still provisional projection, and compare only between bonds of the same elements. Bader's charges are left out where their basins are in doubt. Löwdin's depend on the projection, and show only trends.", "added_atoms": [{"atoms": "5 Cl, bonded to 2 Pt", "height_over_those_Å": 1.95, "Bader_charge_e": -0.3, "Löwdin_charge_e": -0.23, "Cl–Pt": {"length_Å": 2.41, "range_Å": [2.37, 2.46], "ICOHP_eV": -2.09, "ICOBI": 0.31}}, {"atoms": "1 Cl, bonded to 1 Pt", "height_over_those_Å": 2.25, "Bader_charge_e": -0.36, "Löwdin_charge_e": -0.34, "Cl–Pt": {"length_Å": 2.283, "ICOHP_eV": -3.14, "ICOBI": 0.5}}], "lowest_and_highest_added_atom_over_the_starting_top_Å": [1.89, 2.36], "mean_distance_to_the_nearest_like_added_atom_Å": {"Cl": 3.28}, "the_surface's_atoms": [{"atoms": "11 Pt, bonded to 1 Cl of the added atoms", "rise_Å": 0.05, "Bader_charge_e": [-0.05, 0.14], "change_of_Löwdin_charge_e": 0.18, "size_of_the_Hirshfeld_moment_μB": [0.18, 0], "back_bonds_an_atom": {"before": 9.0, "kept": 9.0}, "kept_back_bonds": {"to": "Pt", "length_Å": [2.782, 2.785], "ICOHP_eV": [-1.08, -1.01], "ICOBI": [0.184, 0.161]}}], "broken_back_bonds_in_the_cell": 0, "the_cell's_net_and_summed_absolute_moments_μB": {"before": [14.55, 14.5]}}, "levels_eV": {"work_function_before_and_after": {"r²SCAN+rVV10": [5.79, 5.95], "RPBE": [5.5, 5.65], "rev-vdW-DF2": [5.93, 5.94]}, "its_change": {"r²SCAN+rVV10": 0.16, "RPBE": 0.15, "rev-vdW-DF2": 0.01}}, "other_structures": {"others_that_r²SCAN+rVV10_relaxed_to_within_0.01_to_0.2_eV_a_cell": 8, "some_with_other_sites_or_bonds (which needn't be the next lowest)": [{"r²SCAN+rVV10_energy_above_this_one_eV_a_cell": 0.01, "added_atoms": "3 Cl bonded to 1 Pt; 2 Cl bonded to 2 Pt; 1 Cl bonded to 3 Pt, in an fcc hollow. Broken bonds of the surface's own: 0."}, {"r²SCAN+rVV10_energy_above_this_one_eV_a_cell": 0.03, "added_atoms": "5 Cl bonded to 2 Pt; 1 Cl bonded to 1 Pt. Broken bonds of the surface's own: 8."}]}, "structure": {"about": "Relaxed in r²SCAN+rVV10, in Cartesian Å, and without its 36 deepest atoms.", "cell": [[9.615, 0.0, 0.0], [-4.807, 8.327, 0.0], [0.0, 0.0, 29.0]], "added": ["Cl 5.94 2.78 13.41", "Cl 0.50 7.55 13.13", "Cl 5.31 6.33 13.13", "Cl -0.41 2.77 13.03", "Cl 2.58 1.03 12.94", "Cl 2.58 4.52 12.94"], "others": ["Pt 1.66 8.27 11.20", "Pt -3.15 5.61 11.20", "Pt 6.35 2.77 11.16", "Pt -0.73 6.87 11.15", "Pt 4.08 7.00 11.15", "Pt 8.77 1.39 11.14", "Pt -0.84 4.16 11.14", "Pt 4.05 1.37 11.00", "Pt 4.05 4.18 11.00", "Pt 1.65 0.02 10.98", "Pt 1.64 5.53 10.98", "Pt 1.58 2.77 10.84", "Pt 8.00 0.00 8.97", "Pt -1.61 5.55 8.97", "Pt 5.59 1.38 8.84", "Pt 5.59 4.17 8.83", "Pt 7.96 2.78 8.82", "Pt -3.98 6.97 8.80", "Pt 0.83 6.91 8.80", "Pt -1.57 8.31 8.72", "Pt 3.23 5.57 8.72", "Pt 0.77 1.39 8.69", "Pt 0.76 4.16 8.69", "Pt 3.21 2.77 8.67"]}, "second_search": {"method": "A random sample of series was searched again, twice as hard and from another seed, with the same DFT. The rest of this record is the first search's.", "lowest_structure_in_r²SCAN+rVV10": "The added atoms lie on the surface, and break none of its back bonds.", "mean_energy_of 1/2 Cl₂(g) → Cl(surface), eV": {"r²SCAN+rVV10": -1.51, "RPBE": -0.75, "rev-vdW-DF2": -1.29}, "change_of_the_work_function_eV": {"r²SCAN+rVV10": 0.42, "RPBE": 0.4, "rev-vdW-DF2": 0.25}}, "notes_on_the_results": {"doubts": ["Of the starting surface: It's magnetic in r²SCAN+rVV10 (14.5 μB over all atoms) but hardly or not at all in RPBE, so that may be r²SCAN's known excess of magnetism."]}, "run_times": ["r²SCAN+rVV10 relaxation of the starting surface in our DFT code, with other functionals' single points (60 atoms): 2,117 s on 16 vCPUs (AMD EPYC).", "r²SCAN+rVV10 relaxations of a gas in our DFT code, with other functionals' single points, 8 runs (1 to 5 atoms): 29 to 3,098 s each on 8 vCPUs (AMD EPYC, Intel Xeon).", "relaxations with the treatment undone, on the learned potential PET-MAD-S (1.6): 30 s on 32 vCPUs (AMD EPYC).", "r²SCAN+rVV10 relaxations of the surfaces that products leave behind, in our DFT code, with other functionals' single points, 3 runs (59 to 64 atoms): 1,170 to 2,993 s each on 32 vCPUs (AMD EPYC, AMD EPYC 9755).", "basin hopping on the learned potentials PET-MAD-XS and PET-MAD-S (1.6), 4 runs (66 atoms): 708 to 1,518 s each on 16 vCPUs (AMD EPYC, Intel Xeon).", "r²SCAN+rVV10 relaxations of a coverage's candidates in our DFT code, with other functionals' single points, 2 runs (66 atoms): 6,824 to 8,366 s each on 32 vCPUs (AMD EPYC).", "relaxations with a learned potential, and not DFT, 3 runs (66 atoms): 1 to 2 s each on one shared H100."]}